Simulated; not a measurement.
{"formula": "BaMg2As2", "space_group": "P-3m1", "property": "refractive index and optical absorption", "method": {"name": "r²SCAN+rVV10 by independent particles, moved to HSE06's gap, without excitons, local fields, phonons or spin–orbit coupling", "program": "dft", "known_error": "In our tests on 54 crystals with direct gaps over 1.2 eV, it missed the refractive index measured below the gap by 3% on average, while Abbe numbers were about a quarter too high, and absorption near the edge was often only half the measured."}, "notes": ["The onsets share the error of HSE06's gap. In our tests on 150 semiconductors to which it gave 1 to 4 eV, HSE06 missed the measured gap by 0.3 eV on average, and was up to about 1 eV too narrow in ionic ones.", "The remaining notes are on the crystal's structure and ground state.", "The gap in r²SCAN+rVV10 is typically 20 to 30% too narrow, by our tests."], "caution": "Some of these results are doubtful; see the notes after them.", "structure": {"cell": {"a": 4.47, "c": 7.723}, "sites": [["Ba", "1a", 0, 0, 0], ["Mg", "2d", "1/3", "2/3", 0.3772], ["As", "2d", "1/3", "2/3", 0.7265]], "relaxed_in": "r²SCAN+rVV10", "starting_structure": "a calculated one from the Materials Project"}, "values": {"refractive_index_at_long_wavelengths": 2.82, "electronic_permittivity": 7.96, "refractive_index_at_589_nm": 3.41, "refractive_index_at_589_nm_by_polarisation": {"across c": 3.38, "along c": 3.47}, "birefringence_at_long_wavelengths": 0.061, "birefringence_at_589_nm": 0.093, "abbe_number": null, "onset_of_direct_absorption_at_1_per_μm_eV": 2.24, "onset_above_band_gap_eV": 0.57, "onset_of_direct_absorption_at_10_per_μm_eV": 2.32, "direct_absorption_at_589_nm_per_μm": 0, "efficiency_of_an_ideal_solar_cell_0.5_μm_thick_by_direct_absorption_percent": 12.5}, "ground_state": {"method": "r²SCAN+rVV10", "program": "dft", "energy_above_hull_meV_per_atom": 0, "magnetic_order": "none"}, "notes_on_the_results": {"notes": ["Every transition is moved up by 0.18 eV, which makes the least direct gap 2.21 eV, as in HSE06. The band gap in HSE06 is 1.67 eV, and without phonons nothing is absorbed between the two.", "The transition across r²SCAN+rVV10's least direct gap, at Γ, is allowed: its Kane energy 2|p|²/m is 4.4 eV, as a mean over polarisations (6.6 across c and 0.00 along c). That is summed over the 2 transitions within about 0.03 eV of the lowest. Another strong transition lies only 0.05 eV higher, and isn't counted.", "The polarisations' onsets lie close together: their spread, from where one reaches 1 per μm to where all do, is 0.03 eV.", "Up to 9 eV, the mean ε₂, smoothed, has peaks of 10 at 3.4 eV and 14 at 5.3 eV.", "The mean index rises by 0.3374 from 656 to 486 nm, for an Abbe number of 7.2, which doesn't count, since the crystal absorbs at or near those wavelengths.", "Sunlight (AM1.5G) offers 23.4 mA/cm² above the band gap of 1.67 eV, of which a film 500 nm thick on a mirror, with no reflection at its front, absorbs 10.1. With only the radiative loss of a perfect absorber with that gap, a film's efficiency would be 12.5%. That counts only direct absorption. With so indirect a gap a real film also absorbs with a phonon's help, as silicon does, and could be far more efficient.", "Spin–orbit coupling, which is left out, narrows the band gap by 0.09 eV, and may move the onsets by as much."]}, "run_times": {"this_property": ["HSE06 single point with band energies (5 atoms, 144 k-points, bands at 1 k-point): 26 s on 16 vCPUs (AMD EPYC).", "r²SCAN+rVV10 single point with independent-particle optics, 2 runs (5 atoms, 196 k-points): 9 s (1 k-point for the optics, 15 empty bands) and 3.4 min (30 empty bands) on 4 vCPUs (AMD EPYC).", "Together these used 21 vCPU-minutes."]}}